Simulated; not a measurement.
{"formula": "AlNpO3", "space_group": "R-3c", "property": "Mössbauer parameters", "of": {"nucleus": "237Np"}, "method": {"name": "r²SCAN", "program": "dft", "known_error": "In our tests its isomer shifts missed 6 measured ones by 6 mm/s on average, of a range of 92."}, "notes": ["The parameters are for atoms at rest. They are calculated with harder PAW data than usual. Velocities are for the γ ray of 59.54 keV. They are calculated without the U, on the structure and in the magnetic order that r²SCAN+U gave. The coupling is eQVzz, for the ground level's tabulated quadrupole moment Q of +3886 mb (Stone, IAEA, INDC(NDS)-0833, 2021).", "The isomer shift is against NpAl₂, from the density at the nucleus by a straight line that is fitted to the measured shifts of 6 sites. So few sites, of which only one is in a metal, make the known error itself unsure. The one of Np(VI) was missed by 16 mm/s when it was left out of the fit. We haven't compared this nucleus's calculated couplings with measured ones.", "Spin–orbit coupling is left out, which can move the gradients at and beside Np. In our tests it moved some heavy elements' by next to nothing, and Bi's in Bi₂Se₃ by over half.", "The gradients are those of the magnetic state, whose order, uneven filling of the orbitals or slight distortion can give a site a gradient or an asymmetry that the structure's symmetry forbids.", "The remaining notes are on the crystal's structure and ground state.", "The ground state's moments on neptunium are the spins alone, without the orbital moments that spin–orbit coupling brings. The real moments on neptunium, and their order, may be quite different, or they may vanish.", "With spin–orbit coupling a gap in r²SCAN+U is usually too narrow, so it needn't be nearer the real one than the gap without.", "r²SCAN+U can choose the wrong magnetic order, or give one to a crystal that really has none."], "caution": "The crystal's structure or ground state is in some doubt; see the notes after the results.", "values": {"sites": {"Np": {"isomer_shift_mm_per_s": 34, "quadrupole_coupling_mm_per_s": null}}}, "structure": {"cell": {"a": 5.326, "c": 12.99}, "sites": [["Al", "6b", 0, 0, 0], ["Np", "6a", 0, 0, 0.25], ["O", "18e", 0.4717, 0, 0.25]], "relaxed_in": "r²SCAN+U (U = 1 eV on Np)", "starting_structure": "a calculated one from the Open Quantum Materials Database"}, "ground_state": {"method": "r²SCAN+U", "program": "dft", "energy_above_hull_meV_per_atom": 0, "magnetic_order": "antiferromagnetic"}, "notes_on_the_results": {"notes": ["At Np the calculation gives a quadrupole coupling eQVzz of +8.98 mm/s, from Vzz = +4.59 along c and η = 0, with Vzz in 10²¹ V/m².", "No quadrupole coupling is given as a value, since the f shell may be partly filled, and this calculation can't be relied on for which of its orbitals are filled.", "No hyperfine field is given, since at Np it usually comes mostly from the 5f electrons' orbital moment, which needs spin–orbit coupling.", "The remaining notes are on the crystal's structure and ground state.", "The electrons with a U may settle in several states, and this is the lowest that a search found in this cell."]}, "run_times": {"this_property": ["r²SCAN single point, 2 runs (10 atoms, spin-polarised): 63 s (108 k-points) and 5.5 min (7×7×7 k-mesh) on 4 vCPUs (Intel Xeon).", "r²SCAN single point with electric field gradients (10 atoms, 7×7×7 k-mesh, spin-polarised, 800 eV cutoff): 8.5 min on 4 vCPUs (Intel Xeon).", "Together these used 60 vCPU-minutes."]}}